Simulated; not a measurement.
{"material": "amorphous C₄₉N₂₈Si₂₃ at 2.348 g/cm³", "nominal_atomic_percent": {"C": 49.0, "N": 28.0, "Si": 23.0}, "how_its_cells_were_made": "Learned potentials (NEPs) cooled 6 melts of about 100 atoms (starting temperature 3800 to 4900 K) at 8.9 to 170 K/ps, at the stated density. Of several coolings of each, the amorphous one of lowest energy was annealed by the learned potential PET-MAD. The amorphous ones were 5 from NEP89. VASP, in r²SCAN+rVV10 without spin, then relaxed each glass's atoms at 0 K. Springs hindered gas molecules from forming while it was hot. The density is an input. So fast a quench leaves far more dangling bonds than a real film has, and the composition may really crystallise or unmix.", "caution": "Some of these results are doubtful; see the notes after them.", "remarks": ["Some of these results are doubtful; see the notes after them."], "cell": "Number 1 of 5. One cell's values scatter about the glass's.", "atoms_in_the_cell": {"C": 49, "N": 28, "Si": 23}, "structure": {"method": "A learned potential's quench, last relaxed in r²SCAN+rVV10 by our DFT code.", "cubic_cell_side_angstrom": 10.478, "positions_angstrom": {"C": [[3.05, 3.36, 7.48], [4.7, 9.04, 5.36], [4.43, 2.94, 7.7], [2.74, 3.81, 6.2], [0.05, 6.06, 0.56], [7.43, 6.31, 3.12], [1.79, 9.32, 7.03], [5.69, 4.99, 0.13], [0.43, 7.31, 6.7], [8.35, 3.13, 1.88], [0.1, 4.2, 9.57], [7.31, 4.67, 8.6], [2.08, 3.38, 8.46], [5.59, 3.23, 8.12], [0.95, 6.92, 5.39], [1.14, 3.97, 1.3], [0.21, 7.46, 0.6], [0.51, 3.26, 0.18], [1.19, 7.76, 4.29], [1.72, 5.14, 3.82], [0.79, 5.02, 7.31], [1.66, 4.76, 6.2], [5.93, 9.37, 4.66], [10.05, 5.45, 9.83], [3.67, 9.93, 5.59], [6.21, 8.3, 3.77], [1.37, 5.59, 5.1], [3.87, 7.04, 8.6], [0.06, 6.22, 7.51], [6.42, 5.01, 9.62], [0.55, 8.64, 7.32], [8.62, 8.38, 3.57], [0.98, 7.23, 2.97], [9.55, 6.33, 8.69], [7.44, 7.72, 3.46], [2.32, 9.84, 0.96], [7.33, 6.38, 7.17], [0.8, 5.27, 1.52], [0.84, 8.01, 1.76], [6.96, 3.09, 1.84], [1.66, 9.06, 4.45], [1.16, 5.88, 2.77], [1.53, 9.27, 1.94], [2.28, 9.45, 5.76], [6.97, 3.36, 8.12], [0.87, 4.08, 8.36], [9.48, 9.23, 3.39], [8.17, 5.8, 8.07], [1.69, 9.83, 3.3]], "N": [[8.48, 5.62, 3.4], [4.1, 4.19, 2.46], [9.21, 1.29, 7.35], [5.63, 1.5, 3.7], [6.93, 0.64, 9.33], [9.43, 0.94, 10.15], [9.1, 3.38, 5.01], [8.31, 8.8, 10.31], [4.26, 6.33, 4.45], [4.02, 7.42, 1.62], [1.39, 0.82, 8.97], [4.02, 6.93, 7.43], [6.21, 5.9, 2.69], [7.71, 0.39, 1.76], [2.68, 9.17, 10.21], [4.18, 0.29, 8.47], [0.65, 1.41, 5.1], [8.32, 0.87, 4.54], [2.86, 1.78, 2.98], [6.46, 6.73, 6.4], [3.04, 2.22, 0.52], [3.84, 0.87, 5.66], [3.61, 3.55, 5.1], [10.28, 9.15, 8.35], [5.43, 8.73, 9.88], [6.41, 1.0, 6.61], [10.35, 1.32, 2.4], [5.06, 0.58, 0.99]], "Si": [[1.84, 2.25, 9.82], [3.52, 4.85, 3.96], [10.19, 0.51, 8.63], [8.96, 0.41, 3.0], [6.68, 0.61, 4.91], [4.96, 7.13, 2.95], [2.58, 10.08, 8.67], [9.7, 2.09, 0.98], [5.72, 4.49, 1.86], [4.84, 7.21, 5.83], [8.07, 10.39, 0.06], [4.05, 1.97, 4.34], [4.1, 8.07, 0.1], [9.55, 1.8, 5.51], [3.42, 0.81, 1.4], [9.58, 8.08, 9.62], [1.17, 1.11, 3.57], [2.76, 3.24, 1.88], [8.76, 3.99, 3.54], [6.27, 1.33, 1.99], [7.55, 1.48, 7.87], [5.4, 10.37, 9.74], [4.77, 1.13, 7.1]]}}, "density": {"method": "It's an input.", "g_per_cm3": 2.35}, "pressure": {"method": "The static pressure at that density, in r²SCAN+rVV10 by our DFT code.", "known_error": "It was within 1.5 GPa of VASP's in 19 films. It depends on the quench, and isn't a prediction of a deposited film's stress.", "gpa": -3.3}, "thermal_conductivity": {"method": "Calculated by the harmonic theory of Allen and Feldman, in r²SCAN+rVV10 without spin, by our plane-wave PAW DFT code. That relaxed the cell's atoms again at its volume, to 0.003 eV/Å, and found its force constants by perturbation theory, at 500 eV and the k-point (¼, ¼, ¼). They were interpolated to 4×4×4 wavevectors. The long-ranged forces of the Born charges are left out in this cell, where the filled and empty levels at that k-point, which may be a defect's, lie within 0.5 eV, and the levels there are smeared by 0.05 eV. A mode's diffusivity sums its couplings to the others by the heat flux, and we gave that sum's delta function a Gaussian's standard deviation of 2 meV, which is four spacings of the lower half of the modes. The modes have Bose–Einstein statistics, and the structure is frozen at every temperature. Anharmonicity, the long free paths of sound waves, any electrons' heat and a film's interfaces are left out.", "known_error": "It failed its check, and can read far too low. For 17 films of silicon nitride, silicon and carbon at room temperature, it gave a median 0.7 of the measured value, and 0.4 to 1.0 for eight in ten. It told them apart no better than one constant does. Hydrogenated silicon came out at a third of the measured value, and a bulk diamond-like carbon at under a tenth. Three carbon films read 0.8 to 1.5 at room temperature, and 0.4 to 0.9 at 100 K.", "cautions": ["Some of these results are doubtful; see the notes after them."], "at_300_k_w_per_m_k": 1.12, "along_x_y_and_z_at_300_k_w_per_m_k": [0.941, 1.03, 1.39], "by_temperature_w_per_m_k": {"100 K": 0.406, "150 K": 0.658, "200 K": 0.857, "250 K": 1.01, "300 K": 1.12, "400 K": 1.27, "500 K": 1.37, "600 K": 1.43}, "notes_on_the_results": {"cautions": ["In this cell, halving or doubling the Gaussian changes the value at 100 K by 11%."]}}, "notes_on_the_results": {"caution": ["Some or all of this glass's cells have partly unmixed, into domains about as wide as a cell. So the values can depend on the cell's size, and needn't be a uniform glass's."], "remarks": ["1 of the 6 melts ended with crystallites or stacked layers, and is left out."]}, "run_times": ["r²SCAN+rVV10 relaxation, perturbation theory and Allen–Feldman sums in our DFT code (100 atoms): 448 s on 16 vCPUs (AMD EPYC)."]}